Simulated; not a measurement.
{"formula": "La2Ge2Te", "space_group": "R-3m", "property": "relaxed structure and formation energy", "method": {"name": "r²SCAN+rVV10", "program": "dft", "known_error": "On compounds with a large volume per atom in our tests, it missed measured formation enthalpies by 0.06 eV per atom and volumes by 1.7% on average. Its competing phases and elements may have used any of our builds. Put on one zero, their energies agreed within 0.13 meV per atom in nine of ten, but about one magnetic run in fifty ended in another state."}, "notes": ["A learned potential took the relaxation's first steps, and DFT finished it. No distortion of lower symmetry was looked for, except any that an order of spins or orbitals brings, so the crystal may be unstable against one.", "The values with spin–orbit coupling rest on a further run, with no atom moved. All the others leave it out.", "The hull is built from a list of measured and predicted phases of these elements, in the same method. Most of those were relaxed by a learned potential and then loosely by DFT, which in a few left the potential's cell as it was.", "The states at the Fermi level are averaged over about 0.1 eV.", "The formation energy is relative to double hcp La, diamond Ge and trigonal Te.", "Our list of phases has no other structure of this formula, so none was compared."], "values": {"formation_energy_eV_per_atom": -1.253, "energy_above_hull_meV_per_atom": 0, "cohesive_energy_eV_per_atom": 5.07, "band_gap_eV": 0.0, "states_at_fermi_level_per_eV_per_atom": 0.41, "unenhanced_sommerfeld_coefficient_mJ_per_K2_per_mol_of_atoms": 0.97, "density_g_per_cm3": 6.56, "volume_Å3_per_atom": 27.88, "magnetic_order": "none", "formation_energy_with_spin_orbit_eV_per_atom": -1.251, "band_gap_with_spin_orbit_eV": 0.0, "states_at_fermi_level_with_spin_orbit_per_eV_per_atom": 0.4, "dimensions_of_bonding": 3, "is_polar": false, "nearest_neighbours_Å": {"Ge–Ge": 2.56, "La–Ge": 3.19, "La–Te": 3.3}, "neighbours": {"La": "6 Ge (3 at 3.19 and 3 at 3.34 Å) and 3 Te at 3.30 Å", "Ge": "3 Ge at 2.56 Å and 6 La (3 at 3.19 and 3 at 3.34 Å)", "Te": "6 La at 3.30 Å [TeLa₆ octahedron, angles 84 to 96°]"}, "lowest_mixture_of_other_formulas": [{"formula": "La6Ge11", "space_group": "P2_1/c", "share_of_atoms": 0.551, "formation_energy_eV_per_atom": -0.832, "structure_is_from": "the Materials Project"}, {"formula": "La3GeTe2", "space_group": "Fddd", "share_of_atoms": 0.26, "formation_energy_eV_per_atom": -1.658, "structure_is_from": "Alexandria"}, {"formula": "La2Te3", "space_group": "Pnma", "share_of_atoms": 0.189, "formation_energy_eV_per_atom": -1.885, "structure_is_by_analogy": true}], "energy_above_that_mixture_meV_per_atom": -8}, "structure": {"cell": {"a": 4.412, "c": 24.803}, "sites": [["La", "6c", 0, 0, 0.4178], ["Ge", "6c", 0, 0, 0.1716], ["Te", "3a", 0, 0, 0]], "relaxed_in": "r²SCAN+rVV10", "before_relaxation": {"source": "a calculated one from the Alexandria database", "space_group": "C2/m", "cell": {"a": 7.632, "b": 4.493, "c": 8.623, "beta": 106.75}, "sites": [["La", "4i", 0.4173, 0, 0.2521], ["Ge", "4i", 0.173, 0, 0.5152], ["Te", "2a", 0, 0, 0]]}}, "notes_on_the_results": {"notes": ["The crystal's relaxation began in space group C2/m with 5 atoms in the primitive cell, and ended within 0.03 Å of the higher symmetry of space group R-3m.", "Through its 3 Te, La shares edges with 3 La, and corners with 9 La (La–Te–La 84 to 180°). That count leaves out Ge.", "The relaxed crystal is itself among the listed phases, one from Alexandria.", "No lower state came from starting with parallel spins."]}, "run_times": {"relaxation_and_ground_state": ["The learned potential PET-MAD, first guess at the structure, which DFT may not use (5 atoms): 16 s on 4 vCPUs (AMD EPYC).", "r²SCAN+rVV10 single point, 3 runs (5 atoms): from 5 s (240 k-points, light settings) to 13 s (75 k-points, spin-polarised) on 4 vCPUs, summing to 26 s.", "r²SCAN+rVV10 single point (5 atoms, 240 k-points, spin-polarised, light settings): 6 s on 16 vCPUs (AMD EPYC).", "r²SCAN+rVV10 relaxation (5 atoms, 288 k-points, 7 steps): 18 s on 4 vCPUs (AMD EPYC).", "r²SCAN+rVV10 relaxation (5 atoms, 605 k-points, 6 steps): 13 s on 16 vCPUs (AMD EPYC).", "r²SCAN+rVV10 single point with band energies (5 atoms, 324 k-points, bands at 458 k-points): 17 s on 16 vCPUs (Intel Xeon).", "r²SCAN+rVV10 single point with density of states (5 atoms, 144 k-points, 1,152-point k-mesh for the density of states): 17 s on 4 vCPUs (Intel Xeon Platinum 8488C).", "r²SCAN+rVV10+SOC single point with density of states (5 atoms, 144 k-points, 1,152-point k-mesh for the density of states): 65 s on 4 vCPUs (Intel Xeon 6975P-C).", "Together these used 19 vCPU-minutes."]}}